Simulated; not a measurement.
{"formula": "FeC6H2O4N2·2H2O", "space_group": "P-1", "property": "a calculation that gave no result", "of": {"calculation": "magnetocrystalline anisotropy", "settings": {"functional": "r2SCAN", "self-consistent": false}}, "method": {"name": "magnetocrystalline anisotropy, for the crystal as relaxed in r²SCAN+rVV10", "program": "dft"}, "notes": ["The remaining notes are on the crystal's structure and ground state.", "Without a U, the gap in r²SCAN+rVV10 of a compound with moments on an open d shell can be several times too narrow.", "r²SCAN+rVV10 can choose the wrong magnetic order, or give one to a crystal that really has none."], "structure": {"cell": {"a": 4.98, "b": 6.353, "c": 6.96, "alpha": 99.25, "beta": 103.41, "gamma": 111.9}, "sites": [["Fe", "1a", 0, 0, 0], ["C", "2i", 0.0964, 0.875, 0.3841], ["C", "2i", 0.1072, 0.8574, 0.5809], ["C", "2i", 0.2172, 0.7448, 0.2549], ["O", "2i", 0.1936, 0.7762, 0.0751], ["O", "2i", 0.3356, 0.6231, 0.328], ["O", "2i", 0.4326, 0.2899, 0.125], ["N", "2i", 0.0126, 0.9833, 0.6994], ["H", "2i", 0.2004, 0.7451, 0.6443], ["H", "2i", 0.4207, 0.6856, 0.9508], ["H", "2i", 0.4298, 0.4375, 0.1955]], "relaxed_in": "r²SCAN+rVV10", "starting_structure": "a measured one from the Crystallography Open Database"}, "ground_state": {"method": "r²SCAN+rVV10", "program": "dft", "energy_above_hull_meV_per_atom": 147, "magnetic_order": "antiferromagnetic"}, "notes_on_the_results": {"notes": ["The anisotropy is not settled, since spin–orbit coupling cants the spins or mixes the levels too strongly for second variation to hold. Second variation gives K = 0.43 MJ/m³, which isn't given as a value. Spin–orbit coupling is added to the collinear state by second variation. In r²SCAN the spin moments within atomic spheres are Fe ±2.04 μB. Without spin–orbit coupling, and on a rough k-mesh, the gap is about 0.5 eV. The finest k-mesh has 384 points, with 207 empty bands and a smearing of 0.05 eV.", "The remaining notes are on the crystal's structure and ground state.", "Its volume ends 8% smaller than in the measured structure from which it began. The calculation leaves out thermal and zero-point expansion."]}, "run_times": {"this_calculation": ["r²SCAN single point with force-theorem magnetic anisotropy, 2 runs (42 atoms, 48 k-points, spin-polarised): 2.0 min and 6.4 min (384-point k-mesh for the non-self-consistent bands) on 16 vCPUs (AMD EPYC).", "pymatgen, Ewald sums of magnetic dipoles: 1 s on 4 vCPUs (AMD EPYC).", "Together these used 2.2 vCPU-hours."]}}